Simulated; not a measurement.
{"formula": "UOsB4", "space_group": "Cmmm", "property": "electric field gradients and quadrupole couplings", "method": {"name": "r²SCAN", "program": "dft", "known_error": "These runs use the DFT code's usual PAW data, as the ground state did."}, "notes": ["The gradients are for atoms at rest. Vzz is the tensor's principal value of largest size. A coupling is the size of eQVzz/h, for the isotope's tabulated quadrupole moment Q (Stone, IAEA, INDC(NDS)-0833, 2021). A site's number counts its element's sites in the structure's order.", "Spin–orbit coupling is left out, which can move the gradients at and beside U and Os. In our tests it moved some heavy elements' by next to nothing, and Bi's in Bi₂Se₃ by over half.", "We haven't compared a gradient at Os with measurement, so the known error doesn't cover it.", "The remaining notes are on the crystal's structure and ground state.", "A partly filled 5f shell has several states in r²SCAN, and a calculation can end in one that is up to 0.1 eV per atom above the lowest, with another gap and another ranking of the magnetic orders. In our tests, r²SCAN's volumes for metals with moments on uranium ran from 4% too small to 7% too large.", "DFT can miss strong correlation in the 5f bands of uranium, so the real states at the Fermi level may be quite different.", "r²SCAN can give a metal moments that are too large, or that the real one lacks, and can choose the wrong order."], "caution": "Some of these results are doubtful; see the notes after them.", "structure": {"cell": {"a": 7.351, "b": 9.446, "c": 3.55}, "sites": [["U", "4i", 0, 0.2004, 0], ["Os", "4g", 0.3104, 0, 0], ["B", "4h", 0.1213, 0, 0.5], ["B", "4j", 0, 0.4078, 0.5], ["B", "8q", 0.2227, 0.3411, 0.5]], "relaxed_in": "r²SCAN", "starting_structure": "a calculated one from the Materials Project"}, "values": {"sites": {"U": {"Vzz_1e21_V_per_m2": null}, "Os": {"Vzz_1e21_V_per_m2": -5.1, "asymmetry": 0.66, "Vzz_axis": "at 86° to its shortest bond (to B)", "isotope": "189Os", "quadrupole_coupling_size_MHz": 106, "highest_NQR_line_MHz": 56.8}, "B1": {"Vzz_1e21_V_per_m2": -0.26, "asymmetry": 0.89, "isotope": "11B", "quadrupole_coupling_size_MHz": 0.256, "highest_NQR_line_MHz": 0.144}, "B2": {"Vzz_1e21_V_per_m2": 0.89, "asymmetry": 0.62, "isotope": "11B", "quadrupole_coupling_size_MHz": 0.875, "highest_NQR_line_MHz": 0.465}, "B3": {"Vzz_1e21_V_per_m2": -0.48, "asymmetry": 0.07, "isotope": "11B", "quadrupole_coupling_size_MHz": 0.472, "highest_NQR_line_MHz": 0.236}}}, "ground_state": {"method": "r²SCAN", "program": "dft", "energy_above_hull_meV_per_atom": 0, "magnetic_order": "antiferromagnetic"}, "notes_on_the_results": {"notes": ["In 10²¹ V/m², Vzz comes out as −2.73 (asymmetry 0.52) at U. That isn't given as a value, since the f shell may be partly filled, and this calculation can't be relied on for which of its orbitals are filled.", "By Löwdin's projections in the DFT code, Os's d orbitals hold 6.70 electrons, and dxy + dx²−y² − (dxz + dyz)/2 − dz² is −0.07, with z along the axis of Vzz. These counts move charge from anions to cations, so they compare only between sites with like neighbours, and to about 0.03 electron. A positive imbalance makes Vzz more positive, but uneven p orbitals, which aren't counted, often outweigh it.", "At B1, B2 and B3, a coarser mesh of k-points may change the gradient by up to a quarter, or by 0.04 × 10²¹ V/m² where it is small.", "The gradients are those of the magnetic state, whose order, uneven filling of the orbitals or slight distortion can give a site a gradient or an asymmetry that the structure's symmetry forbids. Where it makes a site's atoms differ, the largest is given. Vzz runs from −0.48 to −0.46 at B3. An NQR line leaves out the hyperfine field of that order, which would split it.", "Where the asymmetry is near 1, Vzz's sign and axis say little.", "The remaining notes are on the crystal's structure and ground state.", "The ground state's moments on uranium are the spins alone, without the orbital moments that spin–orbit coupling brings. The real moments on uranium, and their order, may be quite different, and in many such metals they vanish.", "In its magnetic order, a distortion shifts atoms by up to 0.01 Å, which is averaged out in the structure that is given."]}, "run_times": {"this_property": ["r²SCAN single point with electric field gradients (24 atoms, 792 k-points, spin-polarised): 1.7 min on 16 vCPUs (Intel Xeon).", "r²SCAN single point with electric field gradients on a coarser k-mesh as a check (24 atoms, 378 k-points, spin-polarised): 2.1 min on 16 vCPUs (Intel Xeon).", "r²SCAN single point (24 atoms, 432 k-points, spin-polarised): 2.8 min on 16 vCPUs (AMD EPYC).", "Together these used 1.7 vCPU-hours."]}}